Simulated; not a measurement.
{"formula": "PtS2Cl8", "space_group": "P2_1/c", "property": "band gap", "method": {"name": "HSE06, without phonons or spin–orbit coupling, but for the values that name the coupling", "program": "dft", "known_error": ""}, "notes": ["If this gap lies between the filled and the empty d levels of Pt, excitations within that shell can absorb light far below it.", "HSE06's band edges were sought on its k-mesh, at points where the ground state's bands lie at or near their edges, and where its own levels pointed to a narrower gap. So a place that symmetry doesn't fix is usually taken from those bands, and is only rough.", "The change that spin–orbit coupling makes to the gap is from HSE06 made self-consistent with it.", "Coordinates of k are in the reciprocal axes of the conventional cell."], "structure": {"cell": {"a": 6.214, "b": 7.058, "c": 12.343, "beta": 99.45}, "sites": [["Pt", "2a", 0, 0, 0], ["S", "4e", 0.2995, 0.2098, 0.0211], ["Cl", "4e", 0.1661, 0.6035, 0.3543], ["Cl", "4e", 0.2191, 0.0754, 0.415], ["Cl", "4e", 0.2555, 0.6683, 0.6226], ["Cl", "4e", 0.3044, 0.1635, 0.6668]], "relaxed_in": "r²SCAN+rVV10", "starting_structure": "a measured one from the Crystallography Open Database"}, "values": {"band_gap_eV": 2.97, "gap_type": "indirect", "valence_top_at": "near k = (0.24, 0.17, −0.43)", "conduction_bottom_at": "Γ", "least_direct_gap_eV": 3.01, "least_direct_gap_at": "near k = (0.2, 0.08, −0.25)", "band_gap_with_spin_orbit_eV": 2.98, "gap_type_with_spin_orbit": "indirect, but nearly direct", "least_direct_gap_with_spin_orbit_eV": 3.01}, "ground_state": {"method": "r²SCAN+rVV10", "program": "dft", "energy_above_hull_meV_per_atom": 0, "band_gap_eV": 2.09, "band_gap_with_spin_orbit_eV": 2.07, "magnetic_order": "none"}, "run_times": {"this_property": ["HSE06 single point with band energies (22 atoms, 24 k-points, bands at 6 k-points): 29 s on 32 vCPUs (AMD EPYC).", "HSE06 single point with band energies (22 atoms, 8 k-points, bands at 3 k-points): 21 s on 16 vCPUs (AMD EPYC).", "HSE06+SOC single point with band energies (22 atoms, 8 k-points, bands at 3 k-points): 88 s on 32 vCPUs (AMD EPYC).", "Together these used 68 vCPU-minutes."]}}